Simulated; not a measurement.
{"formula": "Sr2Ag3Sn6", "space_group": "P-62m", "property": "Bader charges", "method": {"name": "r²SCAN, with Bader's analysis of the density", "program": "our DFT code", "known_error": "In our tests on over 100 crystals, our DFT code's and VASP's mean charges of an element differed by 0.01 e in the median, and by about 0.3 e at most, in perchlorates, where our DFT code's match a calculation with all the electrons."}, "notes": ["Sites are numbered by element in the order of the structure's list, and are given only where an element's atoms differ by 0.05 e or more.", "A Bader charge is not an oxidation state: in a salt it's usually smaller, and in an alloy it also counts how the atoms share the space.", "Our own script averages the atoms' charges, and gives any maximum of the density on a bond between two like atoms of a non-metal or metalloid to those atoms.", "Electrons between the atoms, as in an electride, count as an atom's unless the density has a maximum there.", "The values leave out spin–orbit coupling.", "The remaining notes are on the crystal's structure and ground state.", "r²SCAN puts grey tin, the reference for Sn, about 0.1 eV per atom too far below white tin, the metal (against the real difference in Mehl et al., arXiv:2010.07168). So a metal's formation energy can be about 0.1 eV too high for each Sn atom, as our fit to measured intermetallics also finds, with a wide scatter. That changes its energy above the hull only where elemental Sn is a competing phase."], "values": {"mean_charges_e": {"Sr": 1.41, "Ag": -0.62, "Sn": -0.16}, "charges_of_unlike_sites_e": {"Sn1": -0.05, "Sn2": -0.28}, "mean_basin_volumes_Å3": {"Sr": 21.6, "Ag": 25.8, "Sn": 30.0}}, "structure": {"cell": {"a": 8.464, "c": 4.846}, "sites": [["Sr", "2c", "1/3", "2/3", 0], ["Ag", "3g", 0.3603, 0, 0.5], ["Sn", "3f", 0.2041, 0, 0], ["Sn", "3g", 0.6813, 0, 0.5]], "relaxed_in": "r²SCAN", "starting_structure": "a calculated one from the Alexandria database"}, "ground_state": {"method": "r²SCAN", "program": "our DFT code", "energy_above_hull_meV_per_atom": 100, "magnetic_order": "none"}, "run_times": {"this_property": ["Our DFT code, r²SCAN single point with Bader charges (11 atoms, 360 k-points): 29 s on 4 vCPUs (AMD EPYC)."]}}